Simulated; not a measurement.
{"material": "amorphous La₂Si₂O₇", "defect": "P in place of Si", "method": "These results are calculated by density functional theory, in the hybrid HSE06 unless a key names another functional. The film is modelled by 6 periodic cells, with no surface, which were chosen from 8 for a low energy, a wide gap and few dangling bonds. First the learned potential PET-MAD-S 1.6 quenched them from the melt at about 70 K/ps, with springs to keep hot anions from pairing. r²SCAN then aged each by keeping whichever of over 100 local disturbances lowered it, and r²SCAN+rVV10 relaxed it to zero stress. Plain r²SCAN then relaxed its atoms once more. Each site is a random Si atom of a cell. The film only relaxes about the defect, and isn't melted or annealed with it, so an impurity that was there during growth may be bonded otherwise. Our plane-wave PAW DFT code relaxed each charge at fixed volume and spin, first in r²SCAN (500 eV) from distorted starts and from the neighbouring charges' structures, and then in HSE06 (450 eV) from the best of those, at Γ. Spin–orbit coupling and zero-point motion are left out. Charged cells have Kumagai and Oba's correction, and vertical levels that of Gake et al., both in our own code, with the film's dielectric constants from perturbation theory in r²SCAN, at Γ in one to three of its cells.", "known_error": "In our tests, mostly on vacancies, H and main-group guests in oxides and nitrides, a site's thermodynamic level in HSE06 moved by 0.05 eV in VASP at the same structures (root mean square), by 0.2 in a cell four times as large, and by 0.2 with 60% more starts, which moved a mean of six sites by 0.1. Most hardly moved, and a few by 1 eV or more. Those starts moved HSE06's vertical levels by 0.4 eV, and formation energies in both HSE06 and r²SCAN by 0.2, apart from two sites in Si₃N₄. Where we compared them, HSE06's gaps of such cells lay from about 1.5 eV under measured ones (SiO₂ and AlN) to about 1 over (Nb₂O₅), so whether a level near an edge is in a real film's gap isn't settled.", "check_against_measurements": "In HSE06, eleven vertical levels in amorphous oxides were 0.9 eV from measured absorption, photoemission and detrapping energies (root mean square), which misses our bar of 0.6, though an absorption also has the attraction that these leave out. The error in a change was 1.2 eV, against 2.1 for predicting none. HSE06's thermodynamic levels in two silicate glasses failed against redox potentials in melts: under 80% of pairs were in order, and changes were worse than predicting none. A melt compensates each charge and these cells don't, and the errors follow the defect's charge, by about 1 eV for each unit.", "definitions": "A level is the Fermi level at which two relaxed charges are equal in energy, whatever barrier lies between them. A vertical level keeps the atoms of its first charge, and has no attraction between electron and hole. Each method's edges are its own highest filled and lowest empty levels of the same cell with nothing added. They can be tail states, and they and the film's own traps can lie on the miscoordinated atoms that a fast quench leaves. U is the level at which a charge gains an electron less that at which it loses one. It is given only at sites where every carrier is on or beside the defect, and the spin on the P changes in both steps with no bond between anions made or broken, so its mean needn't be the difference of the mean levels. A carrier counts as spread if under about half of it lies in a sphere of 15 atoms' volume. So small a cell can't hold a shallow, hydrogen-like state. A state with no unpaired electron is spin-restricted. Each method has its own state of each charge, which is the lowest that it found, except that one with a spread carrier has to be 0.7 eV lower to count, and one with a carrier trapped elsewhere 0.5 eV. Charges that weren't tried can be lower, as the film itself can trap further carriers. A bond is any contact within 0.45 Å of the covalent radii's sum that no third atom bridges at over 80°. Formation energies have the Fermi level at the method's own valence edge, and exchange atoms with black P and Si. They leave out what the glass itself gained, where undoing the defect shows a gain. If the P held all the change, its formal valence would be the charge plus 4. An atom's spin or share is that in its Voronoi cell.", "charges_tried": ["+1", "0", "−1"], "site": "6 of 6", "place_angstrom": [8.46, 10.24, 3.81], "bonds_of_the_Si_that_was_there_in_r2scan": "O at 1.63, O at 1.64, O at 1.64, O at 1.65 Å", "the_host_cells_atoms_by_number_of_bonds_in_r2scan": {"La": {"6": 3, "7": 9, "8": 8}, "O": {"2": 5, "3": 45, "4": 20}, "Si": {"4": 20}}, "structure_before_relaxing_made_from_the_r2scan_host": {"lattice_angstrom": [[11.977, -0.311, 0.285], [-0.309, 11.547, -0.32], [0.277, -0.315, 11.584]], "positions_angstrom": {"La1": [6.48, 7.74, 9.42], "La2": [6.66, 2.02, 5.07], "La3": [6.73, 9.96, 1.28], "La4": [5.47, 8.17, 4.59], "La5": [9.79, 0.38, -0.18], "La6": [0.75, 9.2, 0.28], "La7": [9.28, 1.43, 8.03], "La8": [9.36, 7.27, 3.29], "La9": [0.95, -0.21, 9.03], "La10": [10.35, 4.17, 1.32], "La11": [0.18, 10.12, 3.99], "La12": [3.38, 5.8, 7.99], "La13": [4.55, 1.27, 8.06], "La14": [1.19, 6.81, 2.99], "La15": [9.71, 8.81, 7.21], "La16": [10.14, 1.26, 3.69], "La17": [2.3, 3.26, 2.92], "La18": [10.43, 4.46, 5.61], "La19": [10.85, 5.68, 9.47], "La20": [4.13, 1.22, 0.53], "O21": [10.9, 0.72, 9.35], "O22": [4.3, 6.11, 5.93], "O23": [7.11, 6.42, 4.7], "O24": [6.88, 0.84, 7.22], "O25": [5.88, 3.31, 6.88], "O26": [1.76, 9.28, 9.64], "O27": [8.2, 0.31, 10.0], "O28": [4.76, 9.42, 2.6], "O29": [12.27, -0.19, 2.82], "O30": [6.24, 9.87, 10.7], "O31": [9.47, 3.77, 10.65], "O32": [1.03, 2.46, 6.84], "O33": [11.06, 7.54, 11.03], "O34": [10.6, 5.21, 3.43], "O35": [10.61, 9.65, 9.42], "O36": [6.36, 10.16, 8.28], "O37": [7.37, 7.7, 7.06], "O38": [9.0, 10.79, 2.36], "O39": [4.6, 4.47, 3.8], "O40": [3.07, 10.6, 7.9], "O41": [2.05, 1.42, 4.75], "O42": [12.03, 2.73, 4.66], "O43": [4.12, 8.09, 8.87], "O44": [1.0, 4.77, 1.53], "O45": [1.9, 1.77, 1.2], "O46": [6.54, 0.85, 1.4], "O47": [1.96, 8.95, 2.43], "O48": [4.11, 1.54, 3.18], "O49": [1.06, 5.03, 7.97], "O50": [8.48, 10.72, 6.93], "O51": [2.17, 5.01, 4.57], "O52": [11.52, 7.1, 7.72], "O53": [6.55, 3.22, 2.64], "O54": [7.26, 5.24, 10.86], "O55": [7.47, 9.0, 3.43], "O56": [11.27, 1.8, 1.48], "O57": [9.02, 2.71, 5.3], "O58": [3.42, 3.42, 8.47], "O59": [4.2, 3.59, 1.38], "O60": [4.5, 0.99, 5.71], "O61": [8.79, 9.69, -0.13], "O62": [8.8, 2.25, 1.72], "O63": [9.44, 6.7, 5.76], "O64": [9.03, 7.57, 9.39], "O65": [5.59, 0.6, 10.04], "O66": [7.43, 3.43, 8.99], "O67": [1.95, 6.67, 11.94], "O68": [12.51, -0.58, 11.76], "O69": [2.17, 8.09, 7.31], "O70": [0.2, 9.83, 6.65], "O71": [2.98, 1.52, 10.12], "O72": [0.68, 7.87, 5.06], "O73": [5.75, 5.52, 8.5], "O74": [10.85, 3.44, 7.93], "O75": [9.69, 9.52, 4.64], "O76": [3.6, 6.93, 3.56], "O77": [2.86, 10.77, 3.8], "O78": [0.92, 2.81, 9.33], "O79": [5.92, 5.64, 1.75], "O80": [5.99, 10.03, 5.71], "O81": [2.6, 4.29, 10.76], "O82": [3.07, 10.71, 0.98], "O83": [12.04, 4.78, 11.23], "O84": [7.89, 5.05, 6.98], "O85": [8.52, 6.01, 1.39], "O86": [11.41, 8.09, 2.69], "O87": [8.15, 0.09, 4.7], "O88": [11.52, 0.4, 5.7], "O89": [6.63, 7.78, 0.38], "O90": [7.19, 2.75, 11.6], "Si91": [0.62, 1.9, 5.38], "Si92": [2.9, 9.1, 8.48], "Si93": [7.22, 2.29, 1.43], "Si94": [6.64, 4.35, 7.83], "Si95": [7.87, 3.77, 10.53], "Si96": [0.68, 8.25, 6.63], "Si97": [6.78, -0.47, 9.98], "Si98": [7.84, 6.48, 6.12], "Si99": [3.25, 9.93, 2.38], "Si100": [5.3, 4.27, 2.32], "Si101": [7.05, 6.28, 0.76], "Si102": [0.5, 1.01, 1.19], "Si103": [1.53, 5.15, 11.66], "Si104": [9.93, 8.52, 10.4], "Si105": [0.46, 3.54, 7.94], "Si106": [3.66, 5.65, 4.53], "Si107": [6.85, 10.77, 6.81], "Si108": [3.55, 0.76, 4.46], "Si109": [2.51, 3.01, 9.75], "P110": [8.46, 10.24, 3.81]}}, "gap_in_hse06_ev": 5.77, "gap_in_r2scan_ev": 4.46, "levels": [{"charges": "+1/0", "above_valence_edge_in_hse06_ev": 4.71, "below_conduction_edge_in_hse06_ev": 1.05, "above_valence_edge_in_r2scan_ev": 3.81, "notes_on_hse06": ["Here a carrier lies mainly on the film's atoms beyond the defect's first neighbours at charge 0, in a trap that the film has anyway or that the defect made."]}, {"charges": "0/−1", "above_valence_edge_in_hse06_ev": 4.01, "below_conduction_edge_in_hse06_ev": 1.76, "above_valence_edge_in_r2scan_ev": 3.2, "notes_on_hse06": ["Here a carrier lies mainly on the film's atoms beyond the defect's first neighbours at charge 0, in a trap that the film has anyway or that the defect made."]}, {"charges": "+1/−1", "above_valence_edge_in_hse06_ev": 4.36, "below_conduction_edge_in_hse06_ev": 1.41, "above_valence_edge_in_r2scan_ev": 3.5}], "vertical_levels": [{"from_charge": "−1", "to_charge": "0", "above_valence_edge_in_hse06_ev": 1.1, "below_conduction_edge_in_hse06_ev": 4.67}], "states_in_hse06": [{"charge": "+1", "unpaired_electrons": 0, "lowest_of_the_charges_tried_at_fermi_levels": "below 4.36 eV", "formation_energy_in_r2scan_ev": -1.04, "correction_included_in_hse06_ev": 0.14, "bonds_of_the_added_P": "O at 1.53, O at 1.54, O at 1.54, O at 1.54 Å", "unpaired_electrons_tried_in_either_method": [0], "starts": {"HSE06": 1, "r²SCAN": 7}, "largest_force_ev_per_angstrom": 0.041}, {"charge": "0", "unpaired_electrons": 1, "carriers": "some trapped elsewhere in the film", "formation_energy_in_r2scan_ev": 2.77, "bonds_of_the_added_P": "O at 1.53, O at 1.54, O at 1.54, O at 1.55 Å", "atoms_with_most_spin": [{"atom": "La16", "spin": 0.3, "from_the_added_atom_angstrom": 3.0, "bonds": "O at 2.52, O at 2.55, O at 2.55, O at 2.55, O at 2.59, O at 2.62, O at 2.65, O at 2.66 Å"}, {"atom": "La10", "spin": 0.18, "from_the_added_atom_angstrom": 6.2, "bonds": "O at 2.41, O at 2.41, O at 2.52, O at 2.54, O at 2.60, O at 2.64, O at 2.73 Å"}, {"atom": "La18", "spin": 0.16, "from_the_added_atom_angstrom": 6.0, "bonds": "O at 2.32, O at 2.34, O at 2.50, O at 2.52, O at 2.62, O at 2.93 Å"}], "other_minima": [{"uncorrected_energy_over_this_in_hse06_ev": 0.81, "unpaired_electrons": 1, "carriers": "on or beside the defect"}], "unpaired_electrons_tried_in_either_method": [1], "starts": {"HSE06": 3, "r²SCAN": 14}, "largest_force_ev_per_angstrom": 0.007, "relaxed_positions_of_atoms_that_moved_over_0.15_angstrom": {"La18": [10.32, 4.37, 5.46], "O34": [10.72, 5.43, 3.41], "O57": [8.94, 2.51, 5.52], "O62": [8.77, 2.13, 1.62], "O75": [9.61, 9.64, 4.54]}}, {"charge": "−1", "unpaired_electrons": 0, "carriers": "on or beside the defect", "lowest_of_the_charges_tried_at_fermi_levels": "above 4.36 eV", "formation_energy_in_r2scan_ev": 5.97, "correction_included_in_hse06_ev": 0.11, "bonds_of_the_added_P": "O at 1.59, O at 1.61, O at 1.64 Å", "other_minima": [{"uncorrected_energy_over_this_in_hse06_ev": 0.07, "unpaired_electrons": 0}], "unpaired_electrons_tried_in_either_method": [0, 2], "starts": {"HSE06": 2, "r²SCAN": 20}, "largest_force_ev_per_angstrom": 0.017, "relaxed_positions_of_atoms_that_moved_over_0.15_angstrom": {"La2": [6.42, 2.12, 4.98], "La3": [6.45, 10.06, 1.28], "La8": [9.41, 7.45, 3.41], "La18": [10.24, 4.35, 5.51], "O24": [6.9, 0.85, 7.07], "O25": [5.73, 3.27, 6.97], "O28": [4.77, 9.16, 2.7], "O29": [12.07, -0.28, 2.81], "O31": [9.48, 3.97, 10.59], "O32": [1.12, 2.53, 6.75], "O38": [8.59, 11.02, 2.27], "O41": [1.92, 1.28, 4.66], "O45": [1.9, 1.56, 1.32], "O46": [6.54, 0.95, 1.11], "O47": [2.02, 9.06, 2.28], "O48": [4.1, 1.66, 3.29], "O55": [7.5, 9.19, 3.48], "O57": [8.89, 2.54, 5.15], "O60": [4.33, 1.04, 5.79], "O63": [9.44, 6.56, 5.88], "O72": [0.95, 7.93, 5.07], "O75": [10.19, 9.06, 4.88], "O82": [3.64, 10.77, 1.07], "O84": [7.73, 4.96, 6.84], "O87": [6.89, 0.06, 3.86], "O90": [7.22, 2.91, 11.56], "Si95": [7.89, 3.92, 10.48], "P110": [7.89, 10.73, 3.73]}}]}